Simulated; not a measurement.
{"formula": "Sr2MnAlO5", "space_group": "Ima2", "property": "Raman spectrum", "method": {"name": "harmonic modes at Γ, from force constants by displacements in r²SCAN+U, and Born charges and Raman tensors by perturbation theory in PBEsol, with Placzek's formula for a powder's areas at 532 nm and 300 K, off resonance", "program": "The DFT code, with our own scripts for the modes, their symmetries and their areas", "known_error": "In our tests on 11 magnets with a gap, ten of them with a U, half of 62 measured Raman lines were met within 1.2%, and nine in ten within 3.8%."}, "notes": ["Strongest means of largest area. Widths aren't calculated, and a narrow line may stand taller.", "At third order the DFT code takes a magnet only in a GGA without a U, whose gap is usually far too narrow, and the response may then be several times too large. So the lines' areas, the permittivity and any longitudinal frequency are unsettled, and nothing that rests on them counts as a value.", "Only a few kinds of bond are examined in naming a mode's motion, so it may also stretch others.", "Scattering by magnons is left out.", "The remaining notes are on the crystal's structure and ground state.", "In our tests on oxides, the gap in r²SCAN with a U missed measured ones by 0.5 eV on average, and was about as often too wide as too narrow.", "r²SCAN+U can choose the wrong magnetic order, or give one to a crystal that really has none."], "caution": "Some of these results are doubtful; see the notes after them.", "values": {"lines_allowed_by_symmetry": 51, "strongest_line_cm-1": null, "strongest_line_percent_of_area": null, "strongest_line_efficiency_1e-9_per_cm_per_sr": null, "total_efficiency_1e-9_per_cm_per_sr": null, "lines": [{"frequency_cm-1": 114, "symmetry": "B1", "area_percent_of_strongest": null, "kinetic_energy_and_motion": "Sr 97%"}, {"frequency_cm-1": 118, "symmetry": "A2", "area_percent_of_strongest": null, "kinetic_energy_and_motion": "Sr 80%, O 18%"}, {"frequency_cm-1": 122, "symmetry": "A1", "area_percent_of_strongest": null, "kinetic_energy_and_motion": "Sr 44%, O 38%, Al 17%"}, {"frequency_cm-1": 123, "symmetry": "B1", "area_percent_of_strongest": null, "kinetic_energy_and_motion": "Mn 63%, O 25%"}, {"frequency_cm-1": 137, "symmetry": "A2", "area_percent_of_strongest": null, "kinetic_energy_and_motion": "Sr 95%"}, {"frequency_cm-1": 138, "symmetry": "B2", "area_percent_of_strongest": null, "kinetic_energy_and_motion": "Sr 98%"}, {"frequency_cm-1": 148, "symmetry": "A2", "area_percent_of_strongest": null, "kinetic_energy_and_motion": "Sr 85%"}, {"frequency_cm-1": 148, "symmetry": "B2", "area_percent_of_strongest": null, "kinetic_energy_and_motion": "Sr 85%"}, {"frequency_cm-1": 157, "symmetry": "A1", "area_percent_of_strongest": null, "kinetic_energy_and_motion": "Sr 60%, O 30%"}, {"frequency_cm-1": 161, "symmetry": "B1", "area_percent_of_strongest": null, "kinetic_energy_and_motion": "Sr 91%"}, {"frequency_cm-1": 173, "symmetry": "A2", "area_percent_of_strongest": null, "kinetic_energy_and_motion": "O 66%, Sr 22%"}, {"frequency_cm-1": 179, "symmetry": "B2", "area_percent_of_strongest": null, "kinetic_energy_and_motion": "Mn 71%"}, {"frequency_cm-1": 183, "symmetry": "B1", "area_percent_of_strongest": null, "kinetic_energy_and_motion": "O 98%"}, {"frequency_cm-1": 186, "symmetry": "B2", "area_percent_of_strongest": null, "kinetic_energy_and_motion": "Mn 58%, O 24%"}, {"frequency_cm-1": 188, "symmetry": "A1", "area_percent_of_strongest": null, "kinetic_energy_and_motion": "Sr 63%, O 29%"}, {"frequency_cm-1": 194, "symmetry": "A1", "area_percent_of_strongest": null, "kinetic_energy_and_motion": "Mn 42%, Sr 26%, O 26%"}, {"frequency_cm-1": 201, "symmetry": "B1", "area_percent_of_strongest": null, "kinetic_energy_and_motion": "O 64%, Sr 25%"}, {"frequency_cm-1": 216, "symmetry": "B2", "area_percent_of_strongest": null, "kinetic_energy_and_motion": "O 44%, Sr 32%, Al 20%"}, {"frequency_cm-1": 229, "symmetry": "B2", "area_percent_of_strongest": null, "kinetic_energy_and_motion": "O 76%"}, {"frequency_cm-1": 241, "symmetry": "A1", "area_percent_of_strongest": null, "kinetic_energy_and_motion": "Sr 50%, O 44%"}, {"frequency_cm-1": 252, "symmetry": "B1", "area_percent_of_strongest": null, "kinetic_energy_and_motion": "O 69%, Sr 18%"}, {"frequency_cm-1": 254, "symmetry": "A2", "area_percent_of_strongest": null, "kinetic_energy_and_motion": "O 87%"}, {"frequency_cm-1": 285, "symmetry": "B1", "area_percent_of_strongest": null, "kinetic_energy_and_motion": "O 93%"}, {"frequency_cm-1": 287, "symmetry": "A1", "area_percent_of_strongest": null, "kinetic_energy_and_motion": "O 96%"}, {"frequency_cm-1": 291, "symmetry": "A2", "area_percent_of_strongest": null, "kinetic_energy_and_motion": "O 98%"}, {"frequency_cm-1": 296, "symmetry": "B2", "area_percent_of_strongest": null, "kinetic_energy_and_motion": "O 93%"}, {"frequency_cm-1": 322, "symmetry": "A1", "area_percent_of_strongest": null, "kinetic_energy_and_motion": "O 83%, Al 16%"}, {"frequency_cm-1": 334, "symmetry": "B2", "area_percent_of_strongest": null, "kinetic_energy_and_motion": "O 81%, Al 15%"}, {"frequency_cm-1": 349, "symmetry": "B2", "area_percent_of_strongest": null, "kinetic_energy_and_motion": "O 77%, Mn 22%"}, {"frequency_cm-1": 354, "symmetry": "A1", "area_percent_of_strongest": null, "kinetic_energy_and_motion": "O 77%, Mn 22%"}, {"frequency_cm-1": 373, "symmetry": "A2", "area_percent_of_strongest": null, "kinetic_energy_and_motion": "O 53%, Al 31%"}, {"frequency_cm-1": 379, "symmetry": "B1", "area_percent_of_strongest": null, "kinetic_energy_and_motion": "O 51%, Mn 36%"}, {"frequency_cm-1": 387, "symmetry": "A2", "area_percent_of_strongest": null, "kinetic_energy_and_motion": "Mn 74%, O 15%"}, {"frequency_cm-1": 389, "symmetry": "B1", "area_percent_of_strongest": null, "kinetic_energy_and_motion": "Mn 62%, O 33%"}, {"frequency_cm-1": 418, "symmetry": "A2", "area_percent_of_strongest": null, "kinetic_energy_and_motion": "O 94%"}, {"frequency_cm-1": 420, "symmetry": "A1", "area_percent_of_strongest": null, "kinetic_energy_and_motion": "O 66%, Al 33%"}, {"frequency_cm-1": 428, "symmetry": "B1", "area_percent_of_strongest": null, "kinetic_energy_and_motion": "O 98%"}, {"frequency_cm-1": 447, "symmetry": "B2", "area_percent_of_strongest": null, "kinetic_energy_and_motion": "O 73%, Al 26%"}, {"frequency_cm-1": 472, "symmetry": "A2", "area_percent_of_strongest": null, "kinetic_energy_and_motion": "O 100%"}, {"frequency_cm-1": 486, "symmetry": "A1", "area_percent_of_strongest": null, "kinetic_energy_and_motion": "Al 58%, O 41%"}, {"frequency_cm-1": 512, "symmetry": "B1", "area_percent_of_strongest": null, "kinetic_energy_and_motion": "O 90%"}, {"frequency_cm-1": 533, "symmetry": "A1", "area_percent_of_strongest": null, "kinetic_energy_and_motion": "O 89%"}, {"frequency_cm-1": 553, "symmetry": "B2", "area_percent_of_strongest": null, "kinetic_energy_and_motion": "O 95%"}, {"frequency_cm-1": 588, "symmetry": "B2", "area_percent_of_strongest": null, "kinetic_energy_and_motion": "Al 76%, O 23%; stretches Al–O"}, {"frequency_cm-1": 665, "symmetry": "B2", "area_percent_of_strongest": null, "kinetic_energy_and_motion": "O 80%, Al 20%; stretches Al–O"}, {"frequency_cm-1": 705, "symmetry": "A2", "area_percent_of_strongest": null, "kinetic_energy_and_motion": "O 87%"}, {"frequency_cm-1": 729, "symmetry": "A1", "area_percent_of_strongest": null, "kinetic_energy_and_motion": "O 78%, Al 21%; stretches Al–O"}, {"frequency_cm-1": 778, "symmetry": "A1", "area_percent_of_strongest": null, "kinetic_energy_and_motion": "O 77%, Al 23%; stretches Al–O"}, {"frequency_cm-1": 784, "symmetry": "A2", "area_percent_of_strongest": null, "kinetic_energy_and_motion": "O 65%, Al 35%; stretches Al–O"}, {"frequency_cm-1": 788, "symmetry": "B1", "area_percent_of_strongest": null, "kinetic_energy_and_motion": "O 51%, Al 49%; stretches Al–O"}, {"frequency_cm-1": 813, "symmetry": "B2", "area_percent_of_strongest": null, "kinetic_energy_and_motion": "O 89%; stretches Al–O"}], "optical_modes_by_where_symmetry_allows_them": {"Raman": "12A2", "Raman and infrared": "13A1 + 12B1 + 14B2"}, "mean_electronic_permittivity_in_PBEsol": null}, "structure": {"cell": {"a": 15.853, "b": 5.549, "c": 5.356}, "sites": [["Sr", "8c", 0.1144, 0.0157, 0], ["Mn", "4a", 0, 0, 0.4969], ["Al", "4b", 0.25, 0.5732, 0.0316], ["O", "4b", 0.25, 0.657, 0.3524], ["O", "8c", 0.0065, 0.7481, 0.248], ["O", "8c", 0.15, 0.0531, 0.4809]], "relaxed_in": "r²SCAN+U (U = 1.7 eV on Mn)", "starting_structure": "a guess, made by putting other elements into another crystal's structure, and relaxing or resizing it with learned potentials"}, "ground_state": {"method": "r²SCAN+U", "program": "dft", "energy_above_hull_meV_per_atom": 3, "magnetic_order": "antiferromagnetic"}, "notes_on_the_results": {"notes": ["Those differ slightly, which adds to the error of any difference between the runs, and can by itself fail a check.", "By the unsettled areas, the line of largest area, at 729 cm⁻¹ and of symmetry A1, has an efficiency of 233 × 10⁻⁹ per cm and steradian, and 22% of the area of all the transverse lines. Together, they have 1082 × 10⁻⁹ per cm and steradian.", "The line at 188 cm⁻¹ is 99% as strong as the strongest, so a small error could make them change places.", "In the vibration at 729 cm⁻¹, with the largest move of an atom taken as 0.1 Å, the first-order changes of length include −0.04 to +0.12 Å for Al–O (1.75 to 1.78 Å long, and changing most at 1.75) and −0.07 to +0.01 Å for Sr–O (2.46 to 2.84 Å long, and changing most at 2.46).", "For the three strongest lines by the unsettled areas, the sites with at least 15% of the kinetic energy are: O3 (78%) and Al (21%) in the A1 line at 729 cm⁻¹; Sr (63%) and O3 (19%) in the A1 line at 188 cm⁻¹; Sr (50%), O3 (21%) and O1 (18%) in the A1 line at 241 cm⁻¹. An element's sites are numbered in the structure's order.", "With a least direct gap of only 0.62 eV in PBEsol, the Raman strengths are rough, and in our test a gap of 1.2 eV gave ZnO the wrong strongest line. They grow fast as a gap narrows, so any error in the gap shows in them, and a laser of 2.33 eV that is near the real gap, or above it, gives other strengths, by resonance.", "Polar modes are given at their transverse frequencies, with only the Raman area that is scattered within about 15 cm⁻¹ of those. Their longitudinal and oblique waves scatter at other frequencies, up to 856 cm⁻¹, and are left out of the lines, the total and the shares.", "A separate calculation of its harmonic spectrum, by frozen waves, found no imaginary mode at its own wavevectors.", "The remaining notes are on the crystal's structure and ground state.", "Against the structure on which the magnetic orders were first compared, the lowest one's relaxation strains the crystal by up to 2.3% and shifts atoms by up to 0.07 Å."]}, "run_times": {"this_property": ["r²SCAN+U finite-difference Γ-point phonons with their ground state (18 atoms, 64 k-points, spin-polarised): 12 min on 16 vCPUs (Intel Xeon).", "PBEsol single point (18 atoms, 36 k-points, spin-polarised): 29 s on 4 vCPUs (Intel Xeon).", "PBEsol DFPT Raman tensors and χ⁽²⁾ with their ground state (18 atoms, 48 k-points, 192-point k-mesh for the field's response in a reduced basis, spin-polarised): 30 min on 16 vCPUs (Intel Xeon).", "PBEsol DFPT Raman tensors and χ⁽²⁾ with their ground state (18 atoms, 6×6×6 k-mesh, 640-point k-mesh for the field's response in a reduced basis, spin-polarised): 2.2 h on 32 vCPUs (Intel Xeon).", "PBEsol single point, 2 runs (18 atoms, spin-polarised): 20 s (36 k-points) and 40 s (64 k-points) on 4 vCPUs (Intel Xeon).", "PBEsol single point (18 atoms, 200 k-points, spin-polarised): 32 s on 16 vCPUs (Intel Xeon).", "PBEsol DFPT permittivity and Born charges with their ground state (18 atoms, 64 k-points, 256-point k-mesh for the field's response in a reduced basis, spin-polarised): 3.9 min on 16 vCPUs (Intel Xeon).", "PBEsol single point with band energies, 3 runs (18 atoms, 200 k-points, spin-polarised): from 45 s (bands at 30 k-points) to 64 s (bands at 157 k-points) on 16 vCPUs (Intel Xeon), summing to 2.6 min.", "Together these used 83 vCPU-hours."]}}